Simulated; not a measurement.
{"formula": "EuRuRhGe2", "space_group": "I-4m2", "property": "relaxed structure and formation energy", "method": {"name": "r²SCAN", "program": "dft", "known_error": "On alloys and other crystals with few anions or none in our tests, it missed measured formation enthalpies by 0.05 eV per atom and volumes by 1.5% on average. Its competing phases and elements may have used any of our builds. Put on one zero, their energies agreed within 0.13 meV per atom in nine of ten, but about one magnetic run in fifty ended in another state."}, "notes": ["A learned potential took the relaxation's first steps, and DFT finished it. No distortion of lower symmetry was looked for, except any that an order of spins or orbitals brings, so the crystal may be unstable against one.", "The hull is built from a list of measured and predicted phases of these elements, in the same method. Most of those were relaxed by a learned potential and then loosely by DFT, which in a few left the potential's cell as it was.", "In our tests the cohesive energies of 22 transition metals missed by 0.4 eV per atom on average, and a compound carries its elements' errors in proportion.", "The states at the Fermi level are averaged over about 0.1 eV.", "Our list of phases has no other structure of this formula, so none was compared.", "r²SCAN puts Eu's filled 4f levels too high, which narrows the gap of a compound of divalent Eu or closes it, and its volume can be 5% too small. It also binds trivalent Eu too weakly, by about 0.6 eV for each Eu atom beyond its usual error, in our test against measurement.", "r²SCAN can choose the wrong magnetic order in a metal."], "caution": "Some of these results are doubtful; see the notes after them.", "values": {"formation_energy_eV_per_atom": -0.776, "energy_above_hull_meV_per_atom": 0, "cohesive_energy_eV_per_atom": 5.11, "band_gap_eV": 0.0, "states_at_fermi_level_per_eV_per_atom": 0.61, "unenhanced_sommerfeld_coefficient_mJ_per_K2_per_mol_of_atoms": 1.43, "density_g_per_cm3": 9.04, "volume_Å3_per_atom": 18.42, "magnetic_order": "ferromagnetic", "kind_of_order_is_decided_in_this_method": false, "net_moment_μB_per_formula_unit": 6.84, "dimensions_of_bonding": 3, "is_polar": false, "nearest_neighbours_Å": {"Rh–Ge": 2.43, "Ru–Ge": 2.43, "Eu–Ge": 3.29}, "neighbours": {"Eu": "8 Ge at 3.29 Å, 4 Ru at 3.34 Å and 4 Rh at 3.34 Å [2 more Ge at 3.79 Å]", "Ru": "4 Ge at 2.43 Å, 4 Rh at 2.99 Å and 4 Eu at 3.34 Å", "Rh": "4 Ge at 2.43 Å, 4 Ru at 2.99 Å and 4 Eu at 3.34 Å", "Ge": "2 Ru at 2.43 Å, 2 Rh at 2.43 Å, 1 Ge at 2.74 Å and 4 Eu at 3.29 Å [1 more Eu at 3.79 Å]"}, "lowest_mixture_of_other_formulas": [{"formula": "EuRh2Ge2", "space_group": "I4/mmm", "share_of_atoms": 0.5, "formation_energy_eV_per_atom": -0.897, "structure_is_from": "the Materials Project"}, {"formula": "EuRu2Ge2", "space_group": "I4/mmm", "share_of_atoms": 0.5, "formation_energy_eV_per_atom": -0.607, "structure_is_from": "the Materials Project"}], "energy_above_that_mixture_meV_per_atom": -23}, "structure": {"cell": {"a": 4.223, "c": 10.327}, "sites": [["Eu", "2a", 0, 0, 0], ["Ru", "2c", 0, 0.5, 0.25], ["Rh", "2d", 0, 0.5, 0.75], ["Ge", "4e", 0, 0, 0.3673]], "relaxed_in": "r²SCAN", "before_relaxation": {"source": "a calculated one from the Open Quantum Materials Database", "space_group": "I-4m2", "cell": {"a": 4.243, "c": 10.32}, "sites": [["Eu", "2a", 0, 0, 0], ["Ru", "2c", 0, 0.5, 0.25], ["Rh", "2d", 0, 0.5, 0.75], ["Ge", "4e", 0, 0, 0.3688]]}}, "notes_on_the_results": {"notes": ["The formation energy is relative to distorted bcc Eu (antiferromagnetic in r²SCAN), hcp Ru, fcc Rh and diamond Ge.", "The relaxed crystal is itself among the listed phases, one built by analogy with a form of LaRuRhGe₂.", "The magnetic order is undecided, since the lowest states are too close to rank with confidence."]}, "run_times": {"relaxation_and_ground_state": ["The learned potential PET-OMat, first guess at the structure, which DFT may not use (5 atoms): 9 s on 4 vCPUs (AMD EPYC).", "r²SCAN single point, 10 runs (spin-polarised): from 6 s (5 atoms, 128 k-points) to 23 s (5 atoms, 12×12×12 k-mesh) on 4 vCPUs (AMD EPYC), summing to 1.9 min.", "r²SCAN single point, 4 runs (spin-polarised): from 10 s (10 atoms, 256 k-points, light settings) to 1.9 min (20 atoms, 432 k-points) on 16 vCPUs (AMD EPYC), summing to 3.1 min.", "r²SCAN relaxation (5 atoms, 400 k-points, spin-polarised, 5 steps): 14 s on 4 vCPUs (AMD EPYC).", "r²SCAN single point with band energies (5 atoms, 12×12×12 k-mesh, bands at 210 k-points, spin-polarised): 17 s on 16 vCPUs (AMD EPYC).", "Together these used 63 vCPU-minutes."]}}